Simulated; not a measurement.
{"formula": "YSc5N6", "space_group": "C2/m", "property": "point defect", "of": {"defect": "N vacancy", "site": ["N", "4i", 0.2582, 0, 0.7446]}, "method": {"name": "r²SCAN supercell at one k-point, searched from several starting structures in PBEsol, corrected for its size, and set against HSE06's band edges", "program": "VASP 6.6.1, with our DFT code for the band edges and the permittivity, and pydefect 0.10.1 for the correction", "known_error": "Seven anion vacancies' levels were 0.6 eV from measured ones on average; formation energies were 0.5 eV off for Schottky and Frenkel pairs, nearly all in halides, and a like calculation of neutral oxygen vacancies was 0.8 eV off."}, "notes": ["N₂ is taken as no richer than at 1000 K and 1 bar, and all else is at 0 K."], "caution": "Some of these results are doubtful; see the notes after them.", "structure": {"cell": {"a": 5.6, "b": 9.701, "c": 5.595, "beta": 109.46}, "sites": [["Y", "2a", 0, 0, 0], ["Sc", "2d", 0, 0.5, 0.5], ["Sc", "4g", 0, 0.3337, 0], ["Sc", "4h", 0, 0.1689, 0.5], ["N", "4i", 0.2582, 0, 0.7446], ["N", "8j", 0.2434, 0.3284, 0.7453]], "relaxed_in": "r²SCAN", "starting_structure": "a calculated one from the Alexandria database"}, "values": {"host_band_gap_eV": 0.95, "stable_charges": [3, 2, 1], "further_charges_may_be_stable": true, "transition_levels": [{"charges": "+3/+2", "above_valence_band_eV": 0.12, "below_conduction_band_eV": 0.84}, {"charges": "+2/+1", "above_valence_band_eV": null, "below_conduction_band_eV": null}], "formation_energy_with_fermi_level_at_valence_band_top_eV": {"+3": -2.56, "+2": -2.44, "+1": null}, "formation_energy_with_fermi_level_in_mid_gap_eV": -1.49, "growth_for_these_energies": {"favours_the_defect": "most", "chemical_potentials_from_elements_at_0_K_eV": {"N": -3.92}, "in_equilibrium_with": ["the phases into which the crystal would decompose, in its place", "elemental Y", "solid YN from the Materials Project"]}, "opposite_growth": {"chemical_potentials_from_elements_at_0_K_eV": {"N": -1.03}, "in_equilibrium_with": ["the phases into which the crystal would decompose, in its place", "N₂ gas at 1000 K and 1 bar"], "adds_to_formation_energy_eV": 2.89}, "unpaired_electrons": {"+3": 0, "+2": 1}}, "ground_state": {"method": "r²SCAN", "program": "our DFT code", "energy_above_hull_meV_per_atom": 39, "magnetic_order": "none"}, "notes_on_the_results": {"notes": ["Its formation energy is below zero at every Fermi level, so either the crystal takes up this defect in bulk, or a competing phase that would limit it isn't listed.", "Charges from +3 to +1 were calculated, in a supercell of 72 atoms whose images lie 9.7 Å apart. There, at one mean-value k-point, away from Γ, VASP relaxed six defect structures with PBEsol, and then, with r²SCAN, the best at each charge that the defect held. A relaxation stops, often at its first step in the second functional, once it is predicted to gain under 4 meV more in the first or 8 meV in the second, and that gain is counted. One that runs out of steps may have up to 50 meV left. The size correction (after Kumagai and Oba) uses a static permittivity of 61 to 68 by axis. Of two sites it is on the one that is lowest at a charge of +3, by 0.08 eV in PBEsol. Its other charges were started only there, and on another site its levels may differ.", "Aligned by the mean electrostatic potential, HSE06's valence-band top lies 0.40 eV below r²SCAN's, and its conduction-band bottom 0.18 eV above r²SCAN's, whose gap is 0.37 eV with the supercell's settings. Unless it is said below, a deep level stays put while those edges move, so its depth changes by that edge's shift.", "The level (+2/+1) isn't given: a further electron may well be held like the one before it, but this method can't show how deeply. It isn't known whether the defect can turn negative.", "At a charge of +3, its 5 nearest Sc (at first 2.22 to 2.31 Å away) move about 0.2 Å outwards, and its nearest Y (at first 2.35 Å away) moves about 0.1 Å outwards. At a charge of +2, with one unpaired electron and 71% of the atoms' spin on one Y and five Sc, its 5 nearest Sc (at first 2.22 to 2.31 Å away) move about 0.15 Å outwards, and its nearest Y (at first 2.35 Å away) moves about 0.05 Å outwards.", "These energies put the crystal 39 meV per atom above its competing phases of other formulas, so it is taken as level with them, which narrows the chemical potentials' range or fixes them.", "That near the valence-band top, and at so high a charge, (+3/+2) may not lie in the gap at all, given the error of the correction for the cell's size.", "These further numbers aren't settled. By r²SCAN's own states, at +3, +2 and +1, (+2/+1) lies 0.11 eV inside the conduction band.", "Whether a charge more negative than +1 is stable isn't known, since that turns on an energy that this method can't give.", "These numbers aren't settled, and are only for information. With the Fermi level at the valence-band top, the formation energy came out at −1.49 eV or less at a charge of +1 and −0.54 eV or less at 0. A bound isn't a run's energy, but that of the next charge with a weakly bound carrier added.", "The level (+3/+2) lies inside r²SCAN's own valence band, and would leave the gap if it moved with that edge to HSE06's.", "The remaining notes are on the crystal's structure and ground state.", "In r²SCAN, a gap as narrow as this crystal's is often half the real one, or less."]}, "run_times": {"this_property": ["Our DFT code, r²SCAN single point (12 atoms, 4×4×4 k-mesh): 7 s on 4 vCPUs (Intel Xeon 6975P-C).", "Our DFT code, HSE06 single point with band energies (12 atoms, 5×5×5 k-mesh, bands at 2 k-points): 1.9 min on 16 vCPUs (Intel Xeon).", "Our DFT code, r²SCAN single point with band energies (12 atoms, 135 k-points, bands at 4 k-points): 12 s on 4 vCPUs (Intel Xeon 6975P-C).", "Our DFT code, r²SCAN DFPT Γ-point phonons, permittivity and Born charges with their ground state (12 atoms, 180 k-points, 8×8×8 k-mesh for the density and further k-points of its own for the field's response): 1.9 min on 16 vCPUs (AMD EPYC).", "pydefect, finite-size charge corrections, 9 runs: 1 to 2 s each on 4 vCPUs (AMD EPYC), summing to 12 s.", "Its runs, timed or not, include those on the perfect crystal, and any on an element, but not those behind its hull of competing phases."]}}